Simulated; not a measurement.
{"formula": "Mn2Ga2S5", "space_group": "P-3m1", "property": "phonon spectrum", "method": {"name": "harmonic phonons by finite displacements in r²SCAN+rVV10", "program": "The DFT code for the forces and phonopy 4.13 for the dynamical matrices, with our own scripts for the force constants, their interpolation and the sums", "known_error": "In our tests of r²SCAN on magnetic insulators, mostly with a U, the highest optical frequency at Γ, without any longitudinal shift, was typically 1% from the measured one and at worst 35% (17 crystals), and the entropy, which lacks the spins' part, up to 22% too low (4). Those tests had phonopy's usual interpolation, and not this one, which hasn't been tested against measurement. It's least sure for the softest sound waves, which it can make too stiff or too soft, and so for the displacements, above all in layers, chains or molecules."}, "notes": ["The force constants are from frozen waves at 6 distinct wavevectors, on a superlattice that is at least 7 Å across. One 10.5 Å across wasn't run, since it might have passed our limits on one calculation's memory, time or number of runs.", "Its magnetic state has less symmetry than its space group, as has any distortion that comes with it, which can split modes, and where it makes two kinds of one named point, the softer is listed.", "The LO–TO splitting is from Born charges and ε∞ found by perturbation theory with PBEsol+U, on the crystal as relaxed in PBEsol+U, with a U of 3.9 eV on Mn, so the longitudinal modes and the highest frequency are less sure than the rest.", "The sums over the modes are given whether or not the crystal survives to each temperature, and leave out anharmonicity, thermal expansion and the spins' part.", "An instability between the calculated wavevectors could be missed, as could a weak one to a uniform strain.", "The Debye temperature is that of a Debye spectrum with the same mean frequency, and can lie far from the usual one, which rests on the sound waves.", "The remaining notes are on the crystal's structure and ground state.", "Without a U, the gap in r²SCAN+rVV10 of a compound with moments on an open d shell can be several times too narrow.", "r²SCAN+rVV10 can choose the wrong magnetic order, or give one to a crystal that really has none."], "caution": "Some of these results are doubtful; see the notes after them.", "structure": {"cell": {"a": 3.671, "c": 15.217}, "sites": [["Mn", "2d", "1/3", "2/3", 0.0985], ["Ga", "2d", "1/3", "2/3", 0.6698], ["S", "1a", 0, 0, 0], ["S", "2d", "1/3", "2/3", 0.3958], ["S", "2d", "1/3", "2/3", 0.8136]], "relaxed_in": "r²SCAN+rVV10", "starting_structure": "a calculated one from the Materials Project"}, "values": {"has_imaginary_modes": false, "highest_frequency_cm-1": 449, "optical_frequencies_at_gamma_cm-1": [40, 40, 51, 51, 75, 80, 87, 154, 157, 162, 206, 207, 207, 212, 214, 273, 279, 280, 280, 281, 305, 310, 428, 447], "frequencies_at_zone_boundary_cm-1": {"A": [17, 17, 31, 32, 33, 53, 53, 74, 77, 80, 154, 158, 167, 206, 206, 207, 211, 214, 279, 280, 280, 281, 295, 306, 310, 447, 449], "M": [66, 82, 82, 100, 100, 103, 103, 113, 153, 158, 177, 183, 212, 220, 229, 238, 267, 269, 273, 285, 289, 289, 295, 336, 338, 402, 402], "L": [66, 82, 84, 98, 101, 103, 104, 110, 151, 161, 178, 183, 211, 220, 229, 238, 269, 269, 272, 285, 289, 289, 295, 336, 338, 402, 402]}, "dispersion_cm-1": {"(ζ, 0, 0)": {"ζ = 0": [0, 0, 0, 40, 40, 51, 51, 75, 80, 87, 156, 161, 165, 207, 207, 211, 212, 233, 273, 279, 280, 281, 305, 310, 333, 428, 447], "ζ = 1/4*": [63, 68, 70, 79, 83, 85, 92, 127, 135, 145, 166, 171, 177, 219, 224, 227, 240, 246, 270, 282, 285, 285, 294, 323, 338, 414, 418], "ζ = 1/2": [66, 82, 82, 100, 100, 103, 103, 113, 153, 158, 177, 183, 212, 220, 229, 238, 267, 269, 273, 285, 289, 289, 295, 336, 338, 402, 402]}, "(ζ, ζ, 0)": {"ζ = 0": [0, 0, 0, 40, 40, 51, 51, 75, 80, 87, 155, 160, 165, 207, 207, 207, 212, 236, 273, 279, 280, 281, 305, 310, 334, 428, 447], "ζ = 1/3*": [75, 80, 89, 93, 106, 128, 130, 137, 170, 172, 175, 177, 207, 238, 239, 246, 247, 258, 263, 283, 283, 309, 314, 317, 317, 399, 399], "ζ = 1/2": [66, 82, 82, 100, 100, 103, 103, 113, 153, 158, 177, 183, 212, 220, 229, 238, 267, 269, 273, 285, 289, 289, 295, 336, 338, 402, 402]}, "(0, 0, ζ)": {"ζ = 0": [0, 0, 0, 40, 40, 51, 51, 75, 80, 87, 154, 158, 163, 206, 207, 207, 212, 214, 279, 280, 280, 281, 296, 306, 310, 446, 447], "ζ = 1/4*": [11, 11, 21, 36, 37, 52, 52, 75, 80, 83, 154, 158, 165, 206, 207, 207, 211, 214, 279, 280, 280, 281, 295, 306, 310, 447, 448], "ζ = 1/2": [17, 17, 31, 32, 33, 53, 53, 74, 77, 80, 154, 158, 167, 206, 206, 207, 211, 214, 279, 280, 280, 281, 295, 306, 310, 447, 449]}}, "density_of_states": {"bin_width_cm-1": 25, "percent_of_modes": [0, 1, 6, 14, 8, 4, 9, 5, 7, 7, 9, 14, 3, 6, 0, 0, 6, 1]}, "mean_frequency_cm-1": 209, "mean_frequency_by_element_cm-1": {"Mn": 139, "Ga": 180, "S": 248}, "debye_temperature_of_the_mean_frequency_K": 400, "widest_gap_cm-1": 59, "branch_groups": [{"branches": 25, "range_cm-1": [0, 340], "kinetic_energy_percent": {"S": 54, "Mn": 24, "Ga": 22}}, {"branches": 2, "range_cm-1": [399, 449], "kinetic_energy_percent": {"S": 75, "Ga": 24}}], "zero_point_energy_meV_per_atom": 38.8, "vibrational_free_energy_meV_per_atom": {"50 K": 38, "100 K": 35, "200 K": 19, "298 K": -6, "600 K": -127, "1000 K": -346}, "vibrational_entropy_J_per_K_mol_atoms": {"50 K": 2.8, "100 K": 9.1, "200 K": 20.9, "298 K": 29.5, "600 K": 46.0, "1000 K": 58.6}, "isochoric_heat_capacity_J_per_K_mol_atoms": {"50 K": 5.7, "100 K": 13.1, "200 K": 20.3, "298 K": 22.6, "600 K": 24.3, "1000 K": 24.7}, "isochoric_specific_heat_at_298_K_J_per_g_K": 0.496, "mean_on_site_force_constant_N_per_m": {"Mn": 77, "Ga": 179, "S": 132}, "rms_displacement_along_one_axis_at_298_K_Å": {"Mn": 0.116, "Ga": 0.094, "S": 0.097}, "rms_displacement_along_one_axis_at_0_K_Å": {"Mn": 0.052, "Ga": 0.043, "S": 0.052}, "rms_displacement_by_axis_at_298_K_Å": {"Mn": {"c": 0.116, "perpendicular to c": 0.116}, "Ga": {"c": 0.098, "perpendicular to c": 0.093}, "S": {"c": 0.095, "perpendicular to c": 0.098}}}, "measured": ["Measured: highest zone-centre phonon 432 cm⁻¹ (single crystal, Raman)."], "ground_state": {"method": "r²SCAN+rVV10", "program": "dft", "energy_above_hull_meV_per_atom": 14, "magnetic_order": "antiferromagnetic"}, "notes_on_the_results": {"notes": ["For the interpolation, each force constant, apart from the dipoles' part, which is summed by Ewald's method, is shared among its pair's periodic images, with weights that fall as the seventh power of their distance, and the shares are then adjusted to meet Born and Huang's conditions of rotational invariance and zero stress. That leaves the modes at the superlattice's own wavevectors as they were calculated.", "The optical frequencies at Γ are without the shift of the longitudinal modes, which takes none above the highest.", "The zone's boundary is listed only where a wave doubles the cell. The softest mode there has 40% of its kinetic energy on S, 33% on Mn and 27% on Ga, and moves the atoms mostly perpendicular to c.", "The displacements are rough, since they rest on long waves that slide layers, chains or molecules past one another.", "The forces are those of its calculated antiferromagnetic order at 0 K.", "The dispersion's lines are in the reciprocal axes of the conventional cell, and run from Γ up to the wave that doubles the primitive cell. A point with * is interpolated, which is least sure for the lowest branches, and can make a real mode imaginary, or an imaginary one real. At ζ = 0 the longitudinal modes have their shift for that direction. On a superlattice under 10 Å across, a low mode with * can be off by half or more, as one was in our test of HfVGe. The moments make some equivalent directions unlike. Each line is only one of those, and its indices don't say which.", "The remaining notes are on the crystal's structure and ground state.", "In its magnetic order, a distortion shifts atoms by up to 0.03 Å, which is averaged out in the structure that is given."]}, "run_times": {"this_property": ["r²SCAN+rVV10 single point, 83 runs (spin-polarised): from 27 s (18 atoms, 192 k-points) to 4.8 min (36 atoms, 96 k-points) on 16 vCPUs, summing to 2.4 h.", "PBEsol+U single point (18 atoms, 36 k-points, spin-polarised): 9 s on 4 vCPUs (AMD EPYC).", "PBEsol+U single point (18 atoms, 120 k-points, spin-polarised): 10 s on 16 vCPUs (AMD EPYC).", "PBEsol+U relaxation, 2 runs (18 atoms, spin-polarised): 12 s (100 k-points, 2 steps) and 17 s (64 k-points, 7 steps) on 16 vCPUs (AMD EPYC).", "PBEsol+U single point with band energies, 2 runs (18 atoms, 100 k-points, spin-polarised): 13 s (bands at 21 k-points) and 31 s (bands at 147 k-points) on 16 vCPUs (AMD EPYC).", "PBEsol+U DFPT permittivity and Born charges with their ground state (18 atoms, 100 k-points, 512-point k-mesh for the field's response in a reduced basis, spin-polarised): 5.4 min on 32 vCPUs (AMD EPYC).", "phonopy, phonon spectrum and thermal properties from given force constants (9 atoms): 2 s on 4 vCPUs (Intel Xeon).", "phonopy, phonon spectrum and thermal properties from given force constants (9 atoms): 17 s on 1 vCPU (Intel Xeon).", "phonopy, phonon density of states from given force constants (9 atoms): 6 s on 1 vCPU (Intel Xeon).", "phonopy, phonon dispersion from given force constants (9 atoms): 1 s on 1 vCPU (Intel Xeon).", "Together these used 42 vCPU-hours."]}}